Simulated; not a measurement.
{"formula": "LiUO2(BO3)", "space_group": "P2_1/c", "property": "phonon spectrum", "method": {"name": "harmonic phonons by finite displacements in r²SCAN", "program": "The DFT code for the forces and phonopy 4.13 for the interpolation, with our own scripts for the force constants and sums", "known_error": "In our tests of r²SCAN on insulators without moments, the highest optical frequency at Γ, without any longitudinal shift, was typically 1.3% from the measured one (91 crystals) and the entropy at 298 K 1.2% (62), with nine in ten within about 6 and 4%, but one soft polar mode was 30% too low."}, "notes": ["The force constants are from frozen waves at 8 distinct wavevectors, on a superlattice that is at least 11 Å across.", "The LO–TO splitting is from Born charges and ε∞ found by perturbation theory with r²SCAN.", "The optical frequencies at Γ are without the shift of the longitudinal modes.", "The sums over the modes are given whether or not the crystal survives to each temperature, and leave out anharmonicity and thermal expansion.", "An instability between the calculated wavevectors could be missed, as could a weak one to a uniform strain.", "The Debye temperature is that of a Debye spectrum with the same mean frequency, and can lie far from the usual one, which rests on the sound waves.", "The dispersion's lines are in the reciprocal axes of the conventional cell, and run from Γ up to the wave that doubles the primitive cell. A point with * is interpolated, which is least sure for the lowest branches, and can make a real mode imaginary. At ζ = 0 the longitudinal modes have their shift for that direction. Only the lowest and the highest modes are listed, and … stands for the rest.", "Wavevectors q are in the reciprocal axes of the conventional cell.", "The vibrations are calculated without spin–orbit coupling, which can shift them with such heavy atoms.", "The remaining notes are on the crystal's structure and ground state.", "Where empty 5f levels set the gap, that in r²SCAN can be far narrower than a hybrid functional's, and we haven't tested it against measurement.", "With spin–orbit coupling a gap in r²SCAN is usually too narrow, so it needn't be nearer the real one than the gap without."], "structure": {"cell": {"a": 5.778, "b": 10.586, "c": 6.848, "beta": 105.25}, "sites": [["Li", "4e", 0.0514, 0.2289, 0.125], ["U", "4e", 0.3997, 0.5655, 0.7285], ["B", "4e", 0.2794, 0.6476, 0.2001], ["O", "4e", 0.147, 0.7435, 0.67], ["O", "4e", 0.1617, 0.05, 0.1791], ["O", "4e", 0.3472, 0.5856, 0.0477], ["O", "4e", 0.3517, 0.1759, 0.7143], ["O", "4e", 0.3588, 0.5903, 0.3863]], "relaxed_in": "r²SCAN", "starting_structure": "a measured one from the Crystallography Open Database"}, "values": {"has_imaginary_modes": false, "highest_frequency_cm-1": 1401, "optical_frequencies_at_gamma_cm-1": [59, 65, 77, 82, 86, 97, 102, 106, 108, 111, 126, 138, 141, 168, 170, 178, 179, 191, 204, 210, 222, 223, 229, 231, 234, 237, 241, 244, 246, 252, 257, 259, 259, 260, 267, 272, 276, 276, 277, 286, 291, 295, 296, 299, 300, 310, 320, 322, 325, 327, 338, 338, 353, 355, 361, 374, 390, 391, 399, 400, 412, 566, 582, 593, 597, 608, 611, 622, 625, 684, 684, 685, 702, 793, 797, 806, 816, 854, 861, 885, 906, 968, 969, 971, 974, 1169, 1176, 1195, 1203, 1300, 1302, 1310, 1400], "highest_longitudinal_frequency_at_gamma_cm-1": 1401, "frequencies_at_zone_boundary_cm-1": {"q = (1/2, 0, 0)": [33, 46, 56, 61, 75, 84, 85, 90, 100, 107, 108, 110, 123, 124, 140, 151, 160, 166, 189, 190, 194, 198, 209, 216, 221, 222, 227, 234, 237, 240, 241, 242, 246, 257, 257, 258, 265, 268, 268, 269, 274, 288, 290, 293, 295, 299, 299, 306, 317, 317, 323, 326, 329, 337, 343, 352, 357, 365, 371, 381, 391, 393, 412, 451, 566, 581, 593, 600, 608, 611, 622, 636, 678, 680, 697, 702, 789, 800, 803, 845, 866, 871, 878, 927, 967, 970, 971, 974, 1170, 1177, 1195, 1202, 1301, 1311, 1313, 1373], "q = (0, 1/2, 0)": [38, 38, 41, 41, 67, 67, 86, 86, 92, 92, 107, 107, 119, 119, 140, 140, 169, 169, 178, 178, 204, 204, 208, 208, 222, 222, 237, 237, 241, 241, 246, 246, 255, 255, 258, 258, 271, 271, 276, 276, 280, 280, 294, 294, 296, 296, 300, 300, 314, 314, 323, 323, 336, 336, 350, 350, 355, 355, 391, 391, 400, 400, 423, 423, 572, 572, 602, 602, 605, 605, 627, 627, 684, 684, 701, 701, 797, 797, 807, 807, 874, 874, 898, 898, 969, 969, 973, 973, 1172, 1172, 1200, 1200, 1301, 1301, 1400, 1400], "q = (1/2, 1/2, 0)": [46, 46, 62, 62, 64, 64, 92, 92, 102, 102, 115, 115, 121, 121, 146, 146, 164, 164, 190, 190, 202, 202, 215, 215, 216, 216, 229, 229, 234, 234, 247, 247, 255, 255, 260, 260, 261, 261, 272, 272, 286, 286, 289, 289, 296, 296, 298, 298, 315, 315, 328, 328, 332, 332, 349, 349, 363, 363, 374, 374, 391, 391, 431, 431, 572, 572, 602, 602, 606, 606, 630, 630, 686, 686, 692, 692, 793, 793, 822, 822, 868, 868, 904, 904, 968, 968, 973, 973, 1173, 1173, 1199, 1199, 1299, 1299, 1355, 1355], "q = (0, 0, 1/2)": [50, 50, 51, 51, 81, 81, 93, 93, 114, 114, 125, 125, 129, 129, 147, 147, 161, 161, 180, 180, 208, 208, 213, 213, 217, 217, 226, 226, 248, 248, 252, 252, 257, 257, 267, 267, 271, 271, 277, 277, 283, 283, 288, 288, 292, 292, 301, 301, 327, 327, 339, 339, 342, 342, 350, 350, 378, 378, 386, 386, 407, 407, 414, 414, 586, 586, 588, 588, 608, 608, 620, 620, 683, 683, 690, 690, 794, 794, 813, 813, 856, 856, 894, 894, 962, 962, 965, 965, 1206, 1206, 1242, 1242, 1311, 1311, 1340, 1340], "q = (0, 1/2, 1/2)": [55, 55, 59, 59, 77, 77, 83, 83, 115, 115, 119, 119, 139, 139, 146, 146, 165, 165, 174, 174, 207, 207, 211, 211, 220, 220, 231, 231, 246, 246, 250, 250, 262, 262, 264, 264, 268, 268, 277, 277, 284, 284, 288, 288, 293, 293, 299, 299, 331, 331, 334, 334, 344, 344, 346, 346, 383, 383, 384, 384, 409, 409, 413, 413, 586, 586, 588, 588, 611, 611, 615, 615, 685, 685, 689, 689, 801, 801, 802, 802, 871, 871, 885, 885, 963, 963, 964, 964, 1216, 1216, 1222, 1222, 1325, 1325, 1335, 1335], "q = (1/2, 0, 1/2)": [56, 56, 69, 69, 81, 81, 91, 91, 119, 119, 123, 123, 127, 127, 136, 136, 179, 179, 193, 193, 206, 206, 215, 215, 225, 225, 230, 230, 244, 244, 246, 246, 257, 257, 258, 258, 271, 271, 278, 278, 281, 281, 287, 287, 290, 290, 300, 300, 327, 327, 333, 333, 349, 349, 360, 360, 366, 366, 369, 369, 405, 405, 418, 418, 584, 584, 590, 590, 613, 613, 619, 619, 679, 679, 695, 695, 790, 790, 816, 816, 860, 860, 903, 903, 961, 961, 963, 963, 1205, 1205, 1230, 1230, 1303, 1303, 1334, 1334], "q = (1/2, 1/2, 1/2)": [61, 61, 75, 75, 76, 76, 84, 84, 117, 117, 122, 122, 134, 134, 136, 136, 184, 184, 185, 185, 210, 210, 215, 215, 218, 218, 231, 231, 243, 243, 247, 247, 257, 257, 258, 258, 275, 275, 276, 276, 279, 279, 286, 286, 294, 294, 298, 298, 328, 328, 333, 333, 347, 347, 353, 353, 369, 369, 373, 373, 411, 411, 414, 414, 587, 587, 588, 588, 616, 616, 617, 617, 686, 686, 686, 686, 798, 798, 802, 802, 881, 881, 889, 889, 962, 962, 963, 963, 1214, 1214, 1216, 1216, 1314, 1314, 1328, 1328]}, "dispersion_cm-1": {"(ζ, 0, 0)": {"ζ = 0": [0, 0, 0, 59, 65, 77, 82, 86, 97, 102, 106, 108, 111, 126, 138, 141, 169, "…", 1203, 1300, 1310, 1316, 1400], "ζ = 1/4*": [22, 35, 48, 58, 63, 80, 83, 92, 94, 104, 108, 112, 116, 124, 140, "…", 1202, 1301, 1310, 1314, 1386], "ζ = 1/2": [33, 46, 55, 61, 75, 84, 85, 90, 100, 107, 109, 110, 123, 124, 140, "…", 1202, 1301, 1311, 1313, 1373]}, "(0, ζ, 0)": {"ζ = 0": [0, 0, 0, 60, 65, 77, 82, 86, 97, 102, 106, 108, 111, 126, 138, 141, 168, "…", 1203, 1300, 1302, 1400, 1401], "ζ = 1/4*": [20, 22, 36, 54, 57, 81, 81, 87, 96, 99, 101, 110, 114, 124, 139, "…", 1202, 1301, 1302, 1400, 1401], "ζ = 1/2": [38, 38, 41, 41, 67, 67, 86, 86, 92, 92, 107, 107, 119, 119, 140, 140, 169, 169, 178, 178, 204, 204, 208, 208, 222, 222, 237, 237, 241, 241, "…", 973, 973, 1172, 1172, 1200, 1200, 1301, 1301, 1401, 1401]}, "(0, 0, ζ)": {"ζ = 0": [0, 0, 0, 59, 65, 77, 82, 86, 97, 102, 106, 108, 111, 126, 138, 141, 168, "…", 1284, 1300, 1303, 1310, 1400], "ζ = 1/4*": [25, 32, 62, 65, 71, 74, 83, 92, 98, 106, 109, 119, 127, 131, 140, "…", 1269, 1307, 1310, 1311, 1379], "ζ = 1/2": [50, 50, 51, 51, 81, 81, 93, 93, 114, 114, 125, 125, 129, 129, 147, 147, 161, 161, 180, 180, 208, 208, 213, 213, 217, 217, 226, 226, 248, 248, "…", 965, 965, 1206, 1206, 1242, 1242, 1311, 1311, 1340, 1340]}}, "density_of_states": {"bin_width_cm-1": 100, "percent_of_modes": [9, 12, 28, 15, 3, 4, 9, 2, 6, 5, 0, 1, 3, 4]}, "mean_frequency_cm-1": 453, "mean_frequency_by_element_cm-1": {"Li": 351, "U": 151, "B": 879, "O": 449}, "debye_temperature_of_the_mean_frequency_K": 870, "widest_gap_cm-1": 193, "branch_groups": [{"branches": 16, "range_cm-1": [0, 151], "kinetic_energy_percent": {"U": 59, "O": 38}}, {"branches": 48, "range_cm-1": [158, 474], "kinetic_energy_percent": {"O": 67, "Li": 24}}, {"branches": 8, "range_cm-1": [566, 636], "kinetic_energy_percent": {"O": 88, "B": 11}}, {"branches": 4, "range_cm-1": [678, 703], "kinetic_energy_percent": {"B": 69, "O": 30}}, {"branches": 4, "range_cm-1": [787, 845], "kinetic_energy_percent": {"O": 98}}, {"branches": 8, "range_cm-1": [853, 976], "kinetic_energy_percent": {"O": 93}}, {"branches": 4, "range_cm-1": [1169, 1284], "kinetic_energy_percent": {"B": 72, "O": 28}}, {"branches": 4, "range_cm-1": [1299, 1401], "kinetic_energy_percent": {"B": 74, "O": 26}}], "zero_point_energy_meV_per_atom": 84.3, "vibrational_free_energy_meV_per_atom": {"50 K": 84, "100 K": 82, "200 K": 74, "298 K": 58, "600 K": -23, "1000 K": -183}, "vibrational_entropy_J_per_K_mol_atoms": {"50 K": 1.5, "100 K": 4.9, "200 K": 12.2, "298 K": 18.5, "600 K": 32.3, "1000 K": 44.0}, "isochoric_heat_capacity_J_per_K_mol_atoms": {"50 K": 2.8, "100 K": 7.5, "200 K": 13.8, "298 K": 17.2, "600 K": 21.9, "1000 K": 23.7}, "isochoric_specific_heat_at_298_K_J_per_g_K": 0.41, "mean_on_site_force_constant_N_per_m": {"Li": 53, "U": 736, "B": 599, "O": 281}, "rms_displacement_along_one_axis_at_298_K_Å": {"Li": 0.121, "U": 0.075, "B": 0.084, "O": 0.107}, "rms_displacement_along_one_axis_at_0_K_Å": {"Li": 0.087, "U": 0.028, "B": 0.053, "O": 0.062}, "rms_displacement_by_axis_at_298_K_Å": {"Li": {"a": 0.118, "b": 0.122, "c": 0.125}, "U": {"a": 0.085, "b": 0.072, "c": 0.064}, "B": {"a": 0.095, "b": 0.082, "c": 0.072}, "O": {"a": 0.115, "b": 0.103, "c": 0.104}}}, "ground_state": {"method": "r²SCAN", "program": "dft", "energy_above_hull_meV_per_atom": 0, "magnetic_order": "none"}, "notes_on_the_results": {"notes": ["The zone's boundary is listed only where a wave doubles the cell. The softest mode there has 74% of its kinetic energy on U and 22% on O, and moves the atoms mostly along c. O moves furthest."]}, "run_times": {"this_property": ["r²SCAN single point, 217 runs: from 15 s (32 atoms, 64 k-points) to 81 s (64 atoms, 32 k-points) on 16 vCPUs, summing to 2.0 h.", "r²SCAN DFPT permittivity and Born charges with their ground state (32 atoms, 40 k-points, 48-point k-mesh for the field's response in a reduced basis): 5.2 min on 16 vCPUs (AMD EPYC).", "phonopy, phonon spectrum and thermal properties from given force constants (32 atoms): 25 s on 4 vCPUs (Intel Xeon).", "phonopy, phonon density of states from given force constants (32 atoms): 7 s on 4 vCPUs (Intel Xeon).", "phonopy, phonon dispersion from given force constants (32 atoms): 3 s on 4 vCPUs (Intel Xeon).", "Together these used 33 vCPU-hours."]}}